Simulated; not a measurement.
{"step": "H in the O vacancy → the vacancy + H on a nearby anion, in a cell of charge +1", "site": "a vacancy of O", "place": "7.2 Å into the bixbyite In₂O₃ from interface 2, bixbyite In₂O₃(001) over amorphous Al₂O₃", "stack": "amorphous Al₂O₃ on bixbyite In₂O₃(001)", "series": ["the reactions of one O vacancy (at O57, a vacancy of O) in a stack of amorphous Al₂O₃ on bixbyite In₂O₃(001), by the reagent", "the step H in the O vacancy → the vacancy + H on a nearby anion, in a cell of charge +1, at the O vacancy of bixbyite In₂O₃ in a stack of amorphous Al₂O₃ on bixbyite In₂O₃(001), by its depth at interface 2, bixbyite In₂O₃(001) over amorphous Al₂O₃"], "model": "The clean cell has 230 atoms and is 10.2 × 10.2 Å in the plane. It repeats 15 Å of bixbyite In₂O₃ and 12 Å of amorphous Al₂O₃, with no vacuum. The periodic stack has 15 Å of bixbyite In₂O₃(001), at its own lattice, and 12 Å of amorphous Al₂O₃, with two abrupt interfaces and no hydrogen. The glass was melted and quenched between the crystal's faces, with springs to keep the crystal whole, on the learned potential NEP89, and then annealed on the learned potential PET-MAD, while a restraint kept the layers from polarising along the normal. This one was chosen from 8 that r²SCAN relaxed, by their energies, gaps, built-in fields and odd coordinations. r²SCAN aged it by keeping whichever of 140 local disturbances lowered it, and relaxed its atoms and its period. It is one model of many possible local structures. The disorder of so small a cell leaves a built-in field of about 0.5 V/nm in the film, in HSE06, which shifts its levels with depth.", "method": "Plane-wave PAW DFT in our DFT code, with waves that fade out about a cutoff of 510 eV and end at 561, the one k-point (¼, ¼, ¼) and 0.01 eV of Gaussian smearing. A model of springs sketched routes for this step, with its possible partners and the sides from which they meet. A learned potential followed those, and proposed 4 routes. The meta-GGA r²SCAN took a single point at each one's top, and relaxed the ends of each, with all atoms free in a fixed lattice. It ran a climbing-image nudged elastic band of five inner images on 1 of them. The screened hybrid HSE06 then relaxed that route's ends and band again. The values in the double range-separated hybrid HISS are single points on HSE06's structures. A charge's periodic images are removed by this study's own solution of Komsa and Pasquarello's model for layered dielectrics. A band edge is the bulk's in the same functional, lined up by the potential in its layer. Every functional's start, top and end were solved with a search for lower electronic states. This is one step at one site of one model, and another mechanism can be lower. The energies have no vibrations, tunnelling or temperature.", "known_errors": "Against 10 measured activation energies of H₂'s reaction with dangling bonds and of the H's loss, with zero-point terms, HSE06 was 0.35 eV off on average (16% of their size). That missed our marks, but beat predicting no change between like cases. The others' mean misses were: HISS 0.36 eV (17%), r²SCAN 0.39 eV (18%). At the Si and Ge of a channel, its barriers counted from H₂ in the gas were on average 0.33 eV too low (21%), and its energies to free an H atom 0.48 eV too high (18%). Some of the measured barriers count from H₂ dissolved in the oxide, which could move that first error by 0.1 eV (6%) either way. Those are all in Si, SiGe, SiC or SiO₂, and no other material's, passivant's or step's energy was checked. In 162 cases drawn at random, a wider search from another seed found a top over 0.1 eV lower in r²SCAN for 11, by up to 1.05 eV (65% of its barrier). In 124 cases, VASP's r²SCAN barrier on the same structures differed by 0.01 eV on average (0.9%).", "notes": ["In HSE06 and r²SCAN an atom over 5 Å away moves by over 0.4 Å between the ends, so the energies may include a change in the stack itself.", "In r²SCAN the program warned that an end may lie above its minimum, which would make the barrier from it too low."], "conventions": "The reaction energy is the end's less the start's. Each is this route's own local minimum, with the reactants or the products side by side, and their lowest form can lie well under it. Atoms keep their numbers in the clean stack, but for added ones and the site's own H, which follow those, and z runs across the layers. Each near atom is given in one periodic image, so a bond may cross the cell's edge. An IAO charge is an atom's charge in our DFT code's intrinsic atomic orbitals. This thin cell's gap is wider than the bulk's, so it can hold a carrier on atoms that it would leave in a thick layer.", "bonds_in_HSE06": {"broken": ["In16–O63", "In18–H231", "In24–H231", "Al128–O204", "Al133–O196"], "formed": ["O63–H231", "Al133–O230", "Al139–O204"]}, "barrier_eV": {"HSE06": 1.51, "HISS": 1.77, "r²SCAN": 1.42}, "reverse_barrier_eV": {"HSE06": 0.76, "HISS": 0.7, "r²SCAN": 0.67}, "reaction_energy_eV": {"HSE06": 0.75, "HISS": 1.06, "r²SCAN": 0.75}, "agreement_of_the_functionals": {"spread_of_the_barrier": "0.35 eV, or 23% of HSE06's barrier", "all_give_the_reaction_energy_one_sign": true}, "paths": {"HSE06": {"distance_along_it_angstrom": [0.0, 0.71, 1.32, 1.95, 2.6, 3.0, 3.51], "uncorrected_energy_eV": [0.0, 0.03, 0.03, 0.44, 1.52, 0.88, 0.74], "lengths_angstrom": {"In16–O63": [2.33, 2.33, 2.34, 2.63, 3.07, 3.19, 2.99], "In18–H231": [2.1, 2.1, 2.09, 1.96, 2.18, 2.49, 2.8], "In24–H231": [2.09, 2.09, 2.1, 2.21, 2.21, 2.3, 2.4], "O63–H231": [2.77, 2.78, 2.77, 2.23, 1.4, 0.99, 0.97], "Al128–O204": [2.0, 2.29, 2.73, 2.73, 2.73, 2.73, 2.73], "Al133–O196": [2.18, 2.69, 2.91, 2.92, 2.92, 2.92, 2.93], "Al133–O230": [2.87, 2.45, 2.18, 2.16, 2.16, 2.16, 2.15], "Al139–O204": [2.46, 2.2, 2.02, 2.02, 2.02, 2.01, 2.01]}}, "r²SCAN": {"distance_along_it_angstrom": [0.0, 0.65, 1.22, 1.82, 2.5, 2.9, 3.4], "uncorrected_energy_eV": [0.0, 0.01, -0.04, 0.33, 1.44, 0.87, 0.74], "lengths_angstrom": {"In16–O63": [2.33, 2.33, 2.33, 2.58, 3.06, 3.19, 3.01], "In18–H231": [2.1, 2.1, 2.09, 1.99, 2.21, 2.51, 2.82], "In24–H231": [2.08, 2.08, 2.09, 2.17, 2.2, 2.32, 2.42], "O63–H231": [2.78, 2.78, 2.78, 2.27, 1.4, 1.0, 0.98], "Al128–O204": [2.04, 2.36, 2.76, 2.79, 2.79, 2.79, 2.79], "Al133–O196": [2.25, 2.68, 2.91, 2.94, 2.94, 2.94, 2.94], "Al133–O230": [2.82, 2.45, 2.17, 2.14, 2.14, 2.14, 2.14], "Al139–O204": [2.41, 2.16, 2.01, 2.0, 2.0, 2.0, 1.99]}}}, "hydrogen's_vibrations_in_r²SCAN": {"moving_atoms_with_all_others_held": ["H231"], "harmonic_modes_per_cm": {"start": [634, 780, 1066], "top": ["1365i", 701, 1060], "end": [643, 855, 3344]}, "zero_point_energy_to_add_eV": {"barrier": {"H": -0.045, "D": -0.032}, "reverse_barrier": {"H": -0.191, "D": -0.135}, "reaction_energy": {"H": 0.146, "D": 0.104}}}, "rates": {"about": "Estimates as (kT/h) exp(−barrier/kT), with any zero-point term above, and with no entropy or tunnelling. They are for atoms that already lie as at that end, so the supply of a reactant isn't in them. A barrier under 0.15 eV has none, nor has a path with no top between its ends, or an end that is held or that lies over a dip. The isotope ratio is from the harmonic partition functions of the modes above. An error of 0.1 eV is a factor of 18 at 125 °C, and of 6 at 400 °C.", "forward at 125 °C": {"log10_per_second": {"HSE06": -5.6, "HISS": -8.9, "r²SCAN": -4.5}, "spread_in_decades": 4.4, "rate_over_that_with_D_for_every_moving_H": 1.6}, "forward at 400 °C": {"log10_per_second": {"HSE06": 2.2, "HISS": 0.2, "r²SCAN": 2.9}, "spread_in_decades": 2.7, "rate_over_that_with_D_for_every_moving_H": 1.5}, "reverse at 125 °C": {"log10_per_second": {"HSE06": 5.7, "HISS": 6.5, "r²SCAN": 6.9}, "spread_in_decades": 1.2, "rate_over_that_with_D_for_every_moving_H": 5.3}, "reverse at 400 °C": {"log10_per_second": {"HSE06": 8.9, "HISS": 9.3, "r²SCAN": 9.6}, "spread_in_decades": 0.7, "rate_over_that_with_D_for_every_moving_H": 2.7}}, "electrons_in_HSE06": {"gap of bixbyite In₂O₃, eV": 2.6, "start": {"iao_charges": {"H231": -0.24, "In24": 1.15, "In18": 1.16, "In25": 1.2, "In27": 1.22, "O63": -0.82}, "localised orbitals over the valence edge of bixbyite In₂O₃": [{"eV": 5.43, "spin": "both", "filling": 0.0, "largest_shares": {"H231": 0.08, "In24": 0.08, "In18": 0.07, "O55": 0.03}}]}, "top": {"iao_charges": {"H231": 0.09, "In24": 1.17, "In18": 0.98, "In25": 1.17, "In27": 1.17, "O63": -0.79}, "localised orbitals over the valence edge of bixbyite In₂O₃": [{"eV": 1.7, "spin": "both", "filling": 1.0, "largest_shares": {"H231": 0.25, "O63": 0.17, "In18": 0.08, "O50": 0.06}}, {"eV": 5.57, "spin": "both", "filling": 0.0, "largest_shares": {"In18": 0.07, "H231": 0.05, "In24": 0.04, "O63": 0.02}}]}, "end": {"iao_charges": {"H231": 0.35, "In24": 1.07, "In18": 1.02, "In25": 1.11, "In27": 1.12, "O63": -0.73}, "localised orbitals over the valence edge of bixbyite In₂O₃": [{"eV": 2.27, "spin": "both", "filling": 1.0, "largest_shares": {"H231": 0.1, "In18": 0.09, "In24": 0.07, "In25": 0.06}}, {"eV": 5.53, "spin": "both", "filling": 0.0, "largest_shares": {"In18": 0.09, "In24": 0.09, "O55": 0.03, "H231": 0.03}}]}}, "ends_in_HSE06": {"start": [{"atom": "H231", "bonds_angstrom": {"In24": 2.089, "In18": 2.099}, "bond_angles_degrees": [138.7]}, {"atom": "In24", "bonds_angstrom": {"O63": 2.085, "H231": 2.089, "O55": 2.169, "O73": 2.186, "O49": 2.207, "O80": 2.213}}, {"atom": "In18", "bonds_angstrom": {"H231": 2.099, "O64": 2.145, "O78": 2.152, "O56": 2.154, "O50": 2.177, "O76": 2.179}}, {"atom": "In25", "bonds_angstrom": {"O72": 2.076, "O71": 2.102, "O56": 2.161, "O55": 2.162, "O59": 2.209}}, {"atom": "In27", "bonds_angstrom": {"O53": 2.093, "O84": 2.116, "O68": 2.129, "O71": 2.136, "O50": 2.192}}, {"atom": "O63", "bonds_angstrom": {"In24": 2.085, "In22": 2.19, "In13": 2.202, "In16": 2.327}, "bond_angles_degrees": [97.4, 97.8, 98.9, 99.9, 123.8, 130.6]}], "end": [{"atom": "H231", "bonds_angstrom": {"O63": 0.974}}, {"atom": "In24", "bonds_angstrom": {"O55": 2.126, "O63": 2.152, "O73": 2.167, "O80": 2.179, "O49": 2.188}}, {"atom": "In18", "bonds_angstrom": {"O64": 2.153, "O56": 2.162, "O78": 2.19, "O50": 2.207, "O76": 2.218}}, {"atom": "In25", "bonds_angstrom": {"O72": 2.088, "O71": 2.115, "O56": 2.176, "O55": 2.189, "O59": 2.239}}, {"atom": "In27", "bonds_angstrom": {"O84": 2.13, "O53": 2.13, "O68": 2.142, "O71": 2.151, "O50": 2.21}}, {"atom": "O63", "bonds_angstrom": {"H231": 0.974, "In24": 2.152, "In13": 2.305, "In22": 2.315}, "bond_angles_degrees": [92.2, 95.1, 96.3, 97.5, 127.5, 133.3]}]}, "near_atoms_in_HSE06_angstrom": {"start": {"H231": [0.67, -0.45, 0.52], "O63": [-1.6, -0.42, -1.06], "In18": [2.08, 0.94, -0.19], "In24": [-0.52, -2.0, -0.23], "O78": [0.71, 1.91, -1.54], "In27": [-0.24, 1.07, 2.53], "O50": [1.04, 2.26, 1.2], "In13": [-0.81, 0.91, -2.63], "O53": [-1.72, 1.9, 1.3], "In22": [-3.06, 0.94, -0.16], "In19": [-0.52, 3.13, -0.15], "O73": [1.06, -2.75, -1.53], "In25": [2.08, -1.64, 2.05], "O55": [0.68, -3.06, 1.24], "O75": [-2.07, 2.36, -1.46], "O76": [3.02, -0.51, -1.52], "O71": [1.0, -0.44, 3.39], "O56": [3.33, -0.07, 1.25], "O49": [-2.09, -2.72, 1.15], "O80": [-1.72, -3.2, -1.64], "O52": [-4.05, -0.49, 1.2], "O93": [-2.06, -0.43, -3.81], "In16": [-3.07, -1.62, -2.41], "O77": [-4.38, -0.08, -1.55], "In20": [2.03, -4.15, -0.19], "Al139": [-3.4, 3.09, -7.81], "O204": [-3.23, 2.9, -10.26], "Al128": [-4.06, 4.39, -11.32], "O196": [-3.84, 3.09, -12.7], "O230": [0.48, 4.82, 13.01], "Al133": [-2.36, 4.44, 13.01]}, "top, those over 0.1 Å from the start": {"H231": [0.0, 0.0, 0.0], "O63": [-1.17, -0.21, -0.73], "In18": [1.99, 0.87, -0.19], "In24": [-0.54, -2.13, -0.24], "O93": [-2.03, -0.47, -3.72], "In16": [-3.17, -1.71, -2.51], "O77": [-4.27, -0.13, -1.54], "Al139": [-3.32, 2.97, -7.94], "O204": [-2.95, 2.69, -9.9], "Al128": [-4.16, 4.53, -11.5], "O196": [-3.91, 2.94, -12.34], "O230": [0.22, 4.73, 12.84], "Al133": [-1.94, 4.64, 12.92]}, "end, those over 0.1 Å from the start": {"H231": [-0.64, 0.27, -0.21], "O63": [-1.25, -0.21, -0.79], "In24": [-0.47, -2.12, -0.19], "In13": [-0.77, 0.97, -2.7], "O93": [-2.02, -0.46, -3.72], "In16": [-3.17, -1.72, -2.53], "O77": [-4.27, -0.13, -1.56], "Al139": [-3.33, 2.98, -7.95], "O204": [-2.95, 2.69, -9.9], "Al128": [-4.16, 4.53, -11.5], "O196": [-3.91, 2.94, -12.33], "O230": [0.21, 4.73, 12.85], "Al133": [-1.93, 4.64, 12.92]}}, "run_times": ["r²SCAN relaxation in our DFT code (230 atoms): 73 s on 16 vCPUs (AMD EPYC).", "r²SCAN single point with a search for lower states in our DFT code, 5 runs (230 atoms): 94 to 111 s each on 16 vCPUs (AMD EPYC).", "sketches of the reaction's routes from a model of springs: 5 s on 2 vCPUs (AMD EPYC).", "searches for saddles and their ends with a learned potential, and not DFT (230 atoms): 37 s on one shared H100.", "r²SCAN single point in our DFT code, 4 runs (230 atoms): 29 to 36 s each on 16 vCPUs (AMD EPYC).", "r²SCAN relaxation of a reaction's end in our DFT code, 8 runs (230 atoms): 44 to 156 s each on 16 vCPUs (AMD EPYC, Intel Xeon).", "r²SCAN elastic band in our DFT code (230 atoms): 366 s on 16 vCPUs (AMD EPYC).", "HSE06 relaxation in our DFT code (230 atoms): 186 s on 16 vCPUs (AMD EPYC).", "HSE06 single point with a search for lower states in our DFT code (230 atoms): 371 s on 32 vCPUs (AMD EPYC).", "HSE06 relaxation of a reaction's end in our DFT code, 2 runs (230 atoms): 16 to 20 s each on one H200.", "HSE06 elastic band in our DFT code (230 atoms): 66 s on one H200.", "HSE06 single point with a search for lower states in our DFT code, 4 runs (230 atoms): 28 to 36 s each on one H200.", "HISS single point with a search for lower states in our DFT code, 4 runs (230 atoms): 44 to 82 s each on one H200.", "HISS single point with a search for lower states in our DFT code (230 atoms): 462 s on 32 vCPUs (AMD EPYC).", "r²SCAN displacements of hydrogen in our DFT code, 3 runs (230 atoms): 103 to 168 s each on 16 vCPUs (AMD EPYC, Intel Xeon)."]}